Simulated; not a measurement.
{"formula": "CoZn4", "space_group": "I4/m", "property": "magnetic ground state among collinear orders", "method": {"name": "r²SCAN", "program": "dft", "known_error": "On metals of V to Ni other than oxides and halides in our tests, it told rightly whether a magnet has a net moment or is an antiferromagnet in 82 of 96, made strong magnets' net moments 14% too large on average, and gave moments to 13 of 22 that have no magnetic order. Its competing phases and elements may have used any of our builds. Put on one zero, their energies agreed within 0.13 meV per atom in nine of ten, but about one magnetic run in fifty ended in another state."}, "notes": ["The moments are spins alone, and a site's is that within a sphere whose radius is about 0.4 of its atom's shortest bond.", "The polarisation is averaged over about 0.1 eV.", "Moments that are too large can reverse the polarisation's sign, as they do in iron.", "r²SCAN puts the magnetic metals Cr, Fe and Co too low in energy beside many of their compounds, so one that has been made can seem unstable, most of all where that element is among its competing phases.", "In our tests r²SCAN made most magnetic metals' net moments too large, a few by over half. A weak moment can be several times too large, and even a large one may not be real."], "caution": "Some of these results are doubtful; see the notes after them.", "structure": {"cell": {"a": 6.089, "c": 3.496}, "sites": [["Co", "2a", 0, 0, 0], ["Zn", "8h", 0.2082, 0.4002, 0]], "relaxed_in": "r²SCAN", "starting_structure": "a calculated one from the Alexandria database"}, "values": {"magnetic_order": "ferromagnetic", "kind_of_order_is_decided_in_this_method": true, "net_moment_μB_per_formula_unit": 1.01, "magnetisation_T": 0.18, "site_moments_μB": {"Co": 1.27}, "spin_polarisation_at_fermi_level_percent": 63, "list_of_orders": [{"order": "parallel spins", "energy_meV_per_magnetic_atom": 0}, {"order": "spins opposed in half of the Co–Co pairs at 3.50 Å, 1/4 at 4.65 Å and 1/4 at 6.09 Å", "energy_meV_per_magnetic_atom": 42}, {"order": "spins opposed in none of the Co–Co pairs at 3.50 Å, half at 4.65 Å and all at 6.09 Å", "energy_meV_per_magnetic_atom": 60}, {"order": "spins opposed in none of the Co–Co pairs at 3.50 Å, all at 4.65 Å and none at 6.09 Å", "energy_meV_per_magnetic_atom": 65}, {"order": "spins opposed in all of the Co–Co pairs at 3.50 Å, half at 4.65 Å and none at 6.09 Å", "energy_meV_per_magnetic_atom": 120}]}, "ground_state": {"method": "r²SCAN", "program": "dft", "energy_above_hull_meV_per_atom": 40}, "notes_on_the_results": {"notes": ["By their coarse meshes of k-points, the list's energies can be several meV off.", "This is the lowest state found from eight collinear starts. The list's distances and energies, per Co, are from rougher runs with fewer k-points, on the structure relaxed from parallel spins. With the two compared states relaxed and with the full k-points, the best other state of short period (spins opposed in none of the pairs at 3.50 Å, half at 4.65 Å and all at 6.09 Å) lies 56 meV per Co higher. An order that turns over less often, as with two layers up and two down, or unevenly, as with one spin in four, lies closer to parallel spins, at +42 meV per Co in the rougher runs, but isn't counted as the best other state. The list leaves out further states, from +66 up.", "The minority spin has a gap of 0.42 eV, with the Fermi level within 0.05 eV of its lower edge."]}}